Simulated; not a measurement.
{"formula": "Pd(NH3)4Cl2·4NH3", "space_group": "P2_1/c", "property": "effective masses", "method": {"name": "r²SCAN+rVV10 without spin–orbit coupling or phonons, as the bare bands' conductivity masses, averaged over each edge's carriers at 300 K", "program": "The DFT code and BoltzTraP2 26.3.1"}, "notes": ["A carrier's mass is the harmonic mean over directions.", "The distance to the next band is the least at one k-point, among the states within 0.1 eV of the edge.", "A density-of-states mass gives the effective density of states at 300 K, and can lie under the conductivity mass where a band isn't parabolic.", "Values are capped at 50 mₑ. A heavier mass is only rough, and the interpolation's noise can make it far too light.", "Coordinates of k are in the reciprocal axes of the conventional cell.", "The remaining notes are on the crystal's structure and ground state.", "In a crystal of molecules, the gap in r²SCAN+rVV10 was typically 35 to 45% narrower than by G₀W₀ in our tests."], "structure": {"cell": {"a": 7.618, "b": 10.022, "c": 10.541, "beta": 127}, "sites": [["Pd", "2a", 0, 0, 0], ["N", "4e", 0.1, 0.1629, 0.9402], ["N", "4e", 0.1813, 0.5769, 0.9589], ["N", "4e", 0.2612, 0.0209, 0.2343], ["N", "4e", 0.2895, 0.6795, 0.3062], ["H", "4e", 0.0229, 0.6088, 0.8977], ["H", "4e", 0.0321, 0.7181, 0.6516], ["H", "4e", 0.1924, 0.2254, 0.0355], ["H", "4e", 0.1945, 0.1363, 0.9053], ["H", "4e", 0.2036, 0.5042, 0.0346], ["H", "4e", 0.233, 0.517, 0.8123], ["H", "4e", 0.2779, 0.6549, 0.0273], ["H", "4e", 0.29, 0.5815, 0.281], ["H", "4e", 0.3047, 0.119, 0.2625], ["H", "4e", 0.3568, 0.6814, 0.4239], ["H", "4e", 0.3905, 0.5292, 0.7506], ["H", "4e", 0.3998, 0.7253, 0.2959], ["Cl", "4e", 0.38, 0.343, 0.2768]], "relaxed_in": "r²SCAN+rVV10", "starting_structure": "a measured one from the Crystallography Open Database"}, "values": {"electron_mass_mₑ": 8.4, "electron_masses_by_direction_mₑ": {"at 7° from the normal to the ab plane": 3.5, "at 7° from a": 21, "along b": 48}, "electron_density_of_states_mass_mₑ": 11, "effective_density_of_conduction_states_at_300_K_per_cm3": 9.1e+20, "conduction_bottom_at": "near k = (0.38, 0, −0.37)", "distance_to_the_next_conduction_band_eV": 0.0, "hole_mass_mₑ": "over 50", "hole_masses_by_direction_mₑ": {"at 6° from the normal to the bc plane": 47, "along b": "over 50", "at 6° from c": "over 50"}, "hole_density_of_states_mass_mₑ": 22, "effective_density_of_valence_states_at_300_K_per_cm3": 2.7e+21, "valence_top_at": "Γ", "distance_to_the_next_valence_band_eV": 0.0}, "ground_state": {"method": "r²SCAN+rVV10", "program": "dft", "energy_above_hull_meV_per_atom": 0, "magnetic_order": "none"}, "notes_on_the_results": {"notes": ["Holes, whose edge lies at Γ: 46.9 mₑ at 6° from the normal to the bc plane, 110 along b and 320 at 6° from c, with a harmonic mean of 90. Their density-of-states mass, with all bands and valleys, is 22.4 mₑ. At the edge's own wavevector, the next band lies 0.03 eV lower. Among the states within 0.1 eV of the edge, that vertical distance falls to zero.", "The interpolation failed our checks on a uniform k-mesh of 90 points, so these masses are from one of 224, with any finer points near the band edges."], "on_the_method": {"known_error": "We have no test on crystals of molecules or on bands as narrow as its electrons' and holes', whose masses depend strongly on the functional, and whose real carriers often hop as small polarons."}}, "run_times": {"this_property": ["r²SCAN+rVV10 single point with band energies, 12 runs (70 atoms, 16 k-points): from 6 s (bands at 1 k-point) to 50 s (bands at 441 k-points) on 16 vCPUs, summing to 5.2 min.", "BoltzTraP2, band interpolation and Boltzmann transport, 2 runs (70 atoms, 8 bands): 3 s (167 irreducible k-points) and 8 s (533 irreducible k-points) on 4 vCPUs (Intel Xeon).", "Together these used 83 vCPU-minutes."]}}